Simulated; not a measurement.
{"formula": "TiRh2Cu", "space_group": "P4/mmm", "property": "plasma frequency and Fermi velocity", "method": {"name": "r²SCAN", "program": "The DFT code and BoltzTraP2 26.3.1", "known_error": "In our tests on 28 metals, its plasma frequencies missed the measured ones by 13% in the median and were mostly too high, most of all in the magnets Fe and FeSn, at 1.7 and 2.6 times the measured."}, "notes": ["BoltzTraP2 interpolated the bands from 847 irreducible k-points. The sums over the Fermi surface are at 300 K, without spin–orbit coupling. The plasma frequency is Drude's, unscreened. All electrons are taken to have one mean free path λ, which isn't calculated. Correlations that make electrons heavier are left out."], "values": {"plasma_frequency_eV": 4.01, "rms_fermi_velocity_1e5_m_per_s": 2.79, "resistivity_times_mean_free_path_1e-16_ohm_m2": 9.97, "lowest_plasma_frequency_eV": 3.26, "highest_plasma_frequency_eV": 4.33, "resistivity_times_mean_free_path_along_best_axis_1e-16_ohm_m2": 8.39, "resistivity_times_mean_free_path_along_worst_axis_1e-16_ohm_m2": 16.0}, "structure": {"cell": {"a": 3.922, "c": 3.492}, "sites": [["Ti", "1a", 0, 0, 0], ["Rh", "2e", 0, 0.5, 0.5], ["Cu", "1c", 0.5, 0.5, 0]], "relaxed_in": "r²SCAN", "starting_structure": "a calculated one from the Alexandria database"}, "ground_state": {"method": "r²SCAN", "program": "dft", "energy_above_hull_meV_per_atom": 10, "magnetic_order": "none"}, "notes_on_the_results": {"notes": ["The plasma frequency is 4.33 eV in the ab plane and 3.26 along c, with a root mean square of 4.01. On their own k-mesh, these sums have 1.06 states per eV and atom at the Fermi level.", "The resistivity times λ is 8.39 × 10⁻¹⁶ Ω m² in the ab plane and 16.0 along c, with a harmonic mean of 9.97."]}, "run_times": {"this_property": ["r²SCAN single point with band energies, 5 runs (4 atoms, 784 k-points): from 7 s (bands at 135 k-points) to 15 s (bands at 847 k-points) on 4 vCPUs (AMD EPYC), summing to 53 s.", "BoltzTraP2, band interpolation and Boltzmann transport, 3 runs (4 atoms): from 8 s (7 bands, 135 irreducible k-points) to 13 s (6 bands, 847 irreducible k-points) on 4 vCPUs, summing to 30 s.", "Together these used 5.5 vCPU-minutes."]}}